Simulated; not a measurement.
{"formula": "Ca4AuGa3", "space_group": "Pmm2", "property": "relaxed structure and formation energy", "method": {"name": "r²SCAN", "program": "dft", "known_error": "On alloys and other crystals with few anions or none in our tests, it missed measured formation enthalpies by 0.05 eV per atom and volumes by 1.5% on average. Its competing phases and elements may have used any of our builds. Put on one zero, their energies agreed within 0.13 meV per atom in nine of ten, but about one magnetic run in fifty ended in another state."}, "notes": ["A learned potential took the relaxation's first steps, and DFT finished it. No distortion of lower symmetry was looked for, except any that an order of spins or orbitals brings, so the crystal may be unstable against one.", "The values with spin–orbit coupling rest on a further run, with no atom moved. All the others leave it out.", "The hull is built from a list of measured and predicted phases of these elements, in the same method. Most of those were relaxed by a learned potential and then loosely by DFT, which in a few left the potential's cell as it was.", "In our tests the cohesive energies of 22 transition metals missed by 0.4 eV per atom on average, and a compound carries its elements' errors in proportion.", "The states at the Fermi level are averaged over about 0.1 eV.", "A label such as Ca1 counts that element's sites, in the structure's order.", "The formation energy is relative to fcc Ca, fcc Au and α-Ga.", "Our list of phases has no other structure of this formula, so none was compared."], "values": {"formation_energy_eV_per_atom": -0.59, "energy_above_hull_meV_per_atom": 24, "cohesive_energy_eV_per_atom": 3.12, "band_gap_eV": 0.0, "states_at_fermi_level_per_eV_per_atom": 0.61, "unenhanced_sommerfeld_coefficient_mJ_per_K2_per_mol_of_atoms": 1.43, "density_g_per_cm3": 4.55, "volume_Å3_per_atom": 25.85, "magnetic_order": "none", "formation_energy_with_spin_orbit_eV_per_atom": -0.599, "band_gap_with_spin_orbit_eV": 0.0, "states_at_fermi_level_with_spin_orbit_per_eV_per_atom": 0.6, "dimensions_of_bonding": 3, "is_polar": true, "nearest_neighbours_Å": {"Au–Ga": 2.64, "Ga–Ga": 2.68, "Ca–Au": 3.14, "Ca–Ga": 3.14}, "neighbours": {"Ca1": "6 Ga (4 at 3.15 and 2 at 3.21 Å), 1 Au at 3.27 Å and 4 Ca at 3.83 Å", "Ca2": "7 Ga (4 at 3.14, 2 at 3.18 and 1 at 3.30 Å) and 6 Ca (4 at 3.87 and 2 at 3.96 Å)", "Ca3": "2 Au at 3.14 Å, 5 Ga (4 at 3.15 and 1 at 3.28 Å) and 6 Ca (4 at 3.87 and 2 at 3.93 Å)", "Ca4": "4 Au at 3.16 Å, 3 Ga (2 at 3.17 and 1 at 3.26 Å) and 6 Ca (4 at 3.83 and 2 at 3.93 Å)", "Au": "2 Ga at 2.64 Å (112° apart) and 7 Ca (2 at 3.14, 4 at 3.16 and 1 at 3.27 Å)", "Ga1": "2 Au at 2.64 Å (112° apart) and 7 Ca (4 at 3.15, 2 at 3.17 and 1 at 3.30 Å)", "Ga2 and Ga3": "2 Ga at 2.68 Å (110° apart) and 7 Ca at 3.14 to 3.28 Å"}, "lowest_mixture_of_other_formulas": [{"formula": "CaGa", "space_group": "Cmcm", "share_of_atoms": 0.594, "formation_energy_eV_per_atom": -0.534, "structure_is_from": "the Materials Project"}, {"formula": "Ca5Au4", "space_group": "P2_1/c", "share_of_atoms": 0.281, "formation_energy_eV_per_atom": -0.795, "structure_is_from": "the Materials Project"}, {"formula": "Ca3Ga5", "space_group": "Cmcm", "share_of_atoms": 0.125, "formation_energy_eV_per_atom": -0.588, "structure_is_from": "the Materials Project"}], "energy_above_that_mixture_meV_per_atom": 24}, "structure": {"cell": {"a": 4.161, "b": 4.38, "c": 11.347}, "sites": [["Ca", "1a", 0, 0, 0], ["Ca", "1b", 0, 0.5, 0.2913], ["Ca", "1c", 0.5, 0, 0.5043], ["Ca", "1d", 0.5, 0.5, 0.7922], ["Au", "1a", 0, 0, 0.7117], ["Ga", "1b", 0, 0.5, 0.5817], ["Ga", "1c", 0.5, 0, 0.2151], ["Ga", "1d", 0.5, 0.5, 0.0794]], "relaxed_in": "r²SCAN", "before_relaxation": {"source": "a calculated one from the Alexandria database", "space_group": "Pmm2", "cell": {"a": 4.114, "b": 4.46, "c": 11.444}, "sites": [["Ca", "1a", 0, 0, 0], ["Ca", "1b", 0, 0.5, 0.294], ["Ca", "1c", 0.5, 0, 0.505], ["Ca", "1d", 0.5, 0.5, 0.7942], ["Au", "1a", 0, 0, 0.7149], ["Ga", "1b", 0, 0.5, 0.5807], ["Ga", "1c", 0.5, 0, 0.216], ["Ga", "1d", 0.5, 0.5, 0.0805]]}}, "notes_on_the_results": {"notes": ["The relaxed crystal is itself among the listed phases, one from Alexandria.", "No moments survive from a start with parallel spins."]}, "run_times": {"relaxation_and_ground_state": ["The learned potential PET-MAD, first guess at the structure, which DFT may not use (8 atoms): 12 s on 4 vCPUs (AMD EPYC).", "r²SCAN single point, 4 runs (8 atoms): from 24 s (168 k-points, light settings) to 73 s (432 k-points) on 4 vCPUs (Intel Xeon), summing to 3.8 min.", "r²SCAN relaxation (8 atoms, 196 k-points, 9 steps): 20 s on 16 vCPUs (AMD EPYC).", "r²SCAN single point with band energies (8 atoms, 240 k-points, bands at 207 k-points): 12 s on 16 vCPUs (AMD EPYC).", "r²SCAN single point with density of states (8 atoms, 96 k-points, 768-point k-mesh for the density of states): 61 s on 4 vCPUs (Intel Xeon).", "r²SCAN+SOC single point with density of states (8 atoms, 96 k-points, 768-point k-mesh for the density of states): 29 s on 16 vCPUs (AMD EPYC).", "Together these used 36 vCPU-minutes."]}}